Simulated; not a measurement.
{"formula": "Rb8I3Br4", "space_group": "C2/m", "property": "a calculation that gave no result", "of": {"calculation": "magnetocrystalline anisotropy", "settings": {"functional": "r2SCAN", "self-consistent": false}}, "method": {"name": "magnetocrystalline anisotropy, for the crystal as relaxed in r²SCAN+rVV10", "program": "dft"}, "notes": ["The remaining notes are on the crystal's structure and ground state.", "r²SCAN+rVV10 can choose the wrong magnetic order, or give one to a crystal that really has none."], "caution": "The crystal's structure or ground state is in some doubt; see the notes after the results.", "structure": {"cell": {"a": 14.146, "b": 14.156, "c": 10.006, "beta": 134.94}, "sites": [["Rb", "4g", 0, 0.2561, 0], ["Rb", "4h", 0, 0.2528, 0.5], ["Rb", "4i", 0.2579, 0, 0.5115], ["Rb", "4i", 0.2601, 0, 0.0075], ["I", "2a", 0, 0, 0], ["I", "4e", 0.25, 0.25, 0], ["Br", "2b", 0, 0.5, 0], ["Br", "2d", 0, 0.5, 0.5], ["Br", "4f", 0.25, 0.25, 0.5]], "relaxed_in": "r²SCAN+rVV10", "starting_structure": "a calculated one from the Alexandria database"}, "ground_state": {"method": "r²SCAN+rVV10", "program": "dft", "energy_above_hull_meV_per_atom": 37, "magnetic_order": "ferromagnetic", "kind_of_order_is_decided_in_this_method": false}, "notes_on_the_results": {"notes": ["The anisotropy is not settled, since in r²SCAN the moments shrink to 0.02 μB or less, from 0.02 in the ground state.", "The remaining notes are on the crystal's structure and ground state.", "The magnetic order is undecided, since a rougher run with opposed spins, which are slight within the atomic spheres, ended near or below parallel spins and wasn't followed up.", "In r²SCAN+rVV10, a gap as narrow as this crystal's is often half the real one, or less."]}, "run_times": {"this_calculation": ["r²SCAN single point with force-theorem magnetic anisotropy, stopped by an error (15 atoms, 60 k-points, spin-polarised): 4.2 min on 16 vCPUs (Intel Xeon).", "r²SCAN single point (15 atoms, 60 k-points, spin-polarised): 18 s on 16 vCPUs (Intel Xeon).", "Together these used 72 vCPU-minutes."]}}